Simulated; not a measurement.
{"formula": "Ca3NiTiO6", "space_group": "R-3c", "property": "band gap", "method": {"name": "HSE06, without phonons or spin–orbit coupling", "program": "dft", "known_error": "In our tests on 44 magnetic insulators of 3d metals, HSE06 missed the measured gap, mostly an edge of absorption, by 0.7 eV on average, and was usually too wide."}, "notes": ["The least direct gap is taken within one spin.", "HSE06's band edges were sought on its k-mesh, at points where the ground state's bands lie at or near their edges, and where its own levels pointed to a narrower gap. So a place that symmetry doesn't fix is usually taken from those bands, and is only rough.", "Excitations within a partly filled d shell can absorb light far below this gap.", "Coordinates of k are in the reciprocal axes of the conventional cell.", "The remaining notes are on the crystal's structure and ground state.", "r²SCAN+U can choose the wrong magnetic order, or give one to a crystal that really has none."], "caution": "The crystal's structure or ground state is in some doubt; see the notes after the results.", "values": {"band_gap_eV": 4.57, "gap_type": "indirect, but nearly direct", "valence_top_at": "zone-boundary point k = (0.5, 0.5, 0)", "conduction_bottom_at": "near k = (0.24, 0.24, 0)", "least_direct_gap_eV": 4.6, "least_direct_gap_at": "near k = (0.33, 0.33, 0)", "sizes_of_the_largest_moments_within_atomic_spheres_μB": {"Ni": 1.7}}, "structure": {"cell": {"a": 9.265, "c": 10.594}, "sites": [["Ca", "18e", 0.3568, 0, 0.25], ["Ni", "6a", 0, 0, 0.25], ["Ti", "6b", 0, 0, 0], ["O", "36f", 0.0315, 0.1827, 0.3897]], "relaxed_in": "r²SCAN+U (U = 2.4 eV on Ni and 1.4 eV on Ti)", "starting_structure": "a calculated one from the Materials Project"}, "ground_state": {"method": "r²SCAN+U", "program": "dft", "energy_above_hull_meV_per_atom": 68, "band_gap_eV": 3.38, "magnetic_order": "ferromagnetic", "kind_of_order_is_decided_in_this_method": false}, "notes_on_the_results": {"notes": ["Both edges belong to the minority spin.", "The remaining notes are on the crystal's structure and ground state.", "The magnetic order is undecided, since the lowest states are too close to rank with confidence."]}, "run_times": {"this_property": ["HSE06 single point with band energies (22 atoms, 3×3×3 k-mesh, bands at 5 k-points, spin-polarised): 78 s on 16 vCPUs (AMD EPYC)."]}}